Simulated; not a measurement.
{"material": "NiSi₂ on O-terminated diamond(110)", "family": "contacts to diamond", "design": {"semiconductor": "diamond", "face": "(110)", "contact": "NiSi2", "termination": "O"}, "name": "NiSi₂ on O-terminated diamond(110)", "semiconductor": "diamond", "semiconductor_face": "(110)", "contact": "NiSi2", "contact_structure": "fluorite type", "contact_space_group": "Fm-3m", "spin": "none, so any magnetic order is left out", "terminating_element": "O", "segregated_element": null, "method": "Periodic cells of alternating semiconductor and contact, each with two interfaces and its own orientation of the contact, which takes the strain. The learned potential PET-MAD chose each cell's endings and arrangement. Our DFT code then relaxed all but the semiconductor's middle in r²SCAN (PAW, 480 eV). A barrier joins r²SCAN's Fermi level to the bulk's HSE06 band edges through the electrostatic potential in that middle, with spin–orbit coupling in the valence edge. It and the interface energy are means of the cell's two interfaces. The interface energy is against the bulk semiconductor and the strained contact, whose strain energy is the learned potential's, at the chemical potentials given, which are in the middle of any range that is left free, and against the pure element for any added atoms. That with no reservoir has each cell at the potentials that favour it least, of those that the two crystals allow. A relaxation has settled once its forces are under 0.12 eV/Å and the next step promises under 0.03 eV, or once they are under 0.35 eV/Å and two steps have gained under 0.03 eV.", "check_against_measurements": {"summary": "This method failed its comparison with measurements on such contacts. Against published hole barriers of 38 contacts on bare or terminated diamond, it was 0.62 eV off (root mean square), and 0.31 eV too high on average. The difference between two contacts or terminations was 0.66 eV off, which ties with the 0.67 eV of predicting none. Compounds and interface energies are unchecked. That comparison came before terminated faces were made to keep their order, and a rerun of most of those cases was no better. The calculated gap is 5.30 eV, against a measured 5.47 (as quoted by Baumann and Nemanich, Journal of Applied Physics 83, 2072, 1998). So these values are this method's, and aren't known to be a real contact's.", "properties": {}}, "notes": ["with one cell, the barrier is that of the arrangement found, and another search could give a different one", "the interface energy includes the added atoms' binding, against their own gas or crystal, so it can be negative", "every interface is clean and at 0 K; the search lets the outer 3 to 4 Å of each crystal mix, which for a reactive metal can take up most or all of the contact, as that may be only 11 Å thick", "the search is short and can miss the lowest arrangement, and the barriers have no image lowering or band bending", "the k-mesh is shifted to leave out the zone's centre, so states at a band's very edge aren't sampled; a negative barrier means that the Fermi level lies in the band, and its size is rough", "VASP supplied the band edges' small steps from the k-mesh to the true extrema, and the spin–orbit shift", "each face has one terminating atom for each of its outer atoms, and the search favoured arrangements that keep that layer on it under the contact"], "caution": "Some of these results are doubtful; see the notes after them.", "electron_barrier_eV": 3.2, "hole_barrier_eV": 2.1, "hse06_band_gap_eV": 5.3, "interface_energy_J_per_m2": -2.93, "interface_energy_with_no_reservoir_J_per_m2": -2.93, "values_are": "means over the cells", "cells_without_a_result": 0, "barrier_standard_error_eV": 0.52, "barrier_standard_error_is": "from the 0.52 eV by which such a contact's cells usually scatter", "chemical_potentials_against_the_elements_eV": {"C": 0.0, "Ni": -0.53, "Si": -0.26}, "cells": [{"contact_face": "(110)", "contact_strains_percent": [-6.5, -6.5], "area_angstrom2": 35.9, "formula": "C112Ni13O16Si26", "electron_barrier_eV": 3.2, "hole_barrier_eV": 2.1, "interface_energy_J_per_m2": -2.93, "k_mesh": [6, 6, 1], "largest_force_eV_per_angstrom": 0.542, "relaxation_settled": false, "thickest_mixed_layer_angstrom": 0.0, "contact_atoms": 39, "contact_atoms_over_3.6_angstrom_from_the_semiconductors": 33, "structure_from_the_learned_potential": {"lattice_angstrom": [[5.035, 3.561, 0.0], [-5.035, 3.561, 0.0], [-2.604, -2.087, 34.1]], "species": ["Si", "Si", "Si", "Si", "Ni", "Ni", "Ni", "Si", "Si", "Si", "O", "O", "O", "O", "O", "O", "O", "O", "C", "C", "C", "C", "C", "C", "C", "C", "C", "C", "C", "C", "C", "C", "C", "C", "C", "C", "C", "C", "C", "C", "C", "C", "C", "C", "C", "C", "C", "C", "C", "C", "C", "C", "C", "C", "C", "C", "C", "C", "C", "C", "C", "C", "C", "C", "C", "C", "C", "C", "C", "C", "C", "C", "C", "C", "C", "C", "C", "C", "C", "C", "C", "C", "C", "C", "C", "C", "C", "C", "C", "C", "C", "C", "C", "C", "C", "C", "C", "C", "C", "C", "C", "C", "C", "C", "C", "C", "C", "C", "C", "C", "C", "C", "C", "C", "C", "C", "C", "C", "C", "C", "C", "C", "C", "C", "C", "C", "C", "C", "C", "C", "O", "O", "O", "O", "O", "O", "O", "O", "Si", "Si", "Si", "Ni", "Ni", "Ni", "Ni", "Si", "Si", "Si", "Si", "Si", "Si", "Si", "Si", "Ni", "Ni", "Si", "Si", "Si", "Si", "Ni", "Ni", "Si", "Si", "Si", "Si", "Ni", "Ni"], "cartesian_positions_angstrom": [[1.728, 1.528, -14.511], [-0.798, 5.197, -14.062], [1.884, 5.431, -14.139], [-0.831, 1.833, -13.935], [0.725, 3.497, -13.808], [-4.63, 3.501, -13.478], [-2.414, 5.391, -12.604], [1.037, 3.554, -11.566], [-3.645, 3.427, -11.512], [3.844, 3.55, -11.501], [1.241, 1.678, -11.048], [1.258, 5.252, -11.028], [-1.208, 5.366, -11.016], [-1.263, 1.601, -10.994], [2.427, 3.511, -10.426], [-2.451, 3.528, -10.421], [-0.069, 3.534, -10.398], [-4.94, 3.524, -10.346], [-1.264, 5.429, -9.51], [-1.257, 1.825, -9.514], [1.252, 1.848, -9.463], [1.273, 5.398, -9.447], [-2.498, 2.677, -9.373], [-0.016, 2.675, -9.371], [2.497, 2.668, -9.353], [0.018, 6.217, -9.308], [-1.264, 4.448, -8.219], [1.255, 4.433, -8.205], [3.773, 4.435, -8.223], [-3.776, 4.439, -8.21], [-2.51, 3.567, -8.157], [2.512, 3.567, -8.151], [-0.011, 3.566, -8.154], [-5.033, 3.568, -8.126], [-1.26, 5.354, -6.931], [1.259, 5.358, -6.928], [-1.26, 1.793, -6.942], [1.258, 1.791, -6.934], [-0.003, 2.681, -6.914], [2.515, 2.678, -6.909], [-2.516, 2.683, -6.911], [-0.003, 6.24, -6.899], [1.258, 4.45, -5.67], [-1.261, 4.447, -5.671], [3.773, 4.453, -5.674], [1.255, 0.891, -5.668], [-0.001, 3.562, -5.654], [-2.521, 3.565, -5.654], [2.517, 3.563, -5.651], [-0.004, 0.002, -5.649], [-2.522, 2.673, -4.401], [-1.263, 1.783, -4.407], [1.258, 5.34, -4.403], [-1.26, 5.343, -4.406], [-0.004, 2.669, -4.4], [1.258, 1.784, -4.405], [0.001, 6.232, -4.398], [2.517, 2.67, -4.397], [-2.518, 3.561, -3.147], [1.259, 4.451, -3.147], [0.0, 0.0, -3.147], [-1.259, 4.451, -3.147], [0.0, 3.561, -3.147], [-1.259, 0.89, -3.147], [2.518, 3.561, -3.147], [1.259, 0.89, -3.147], [-1.259, 5.341, -1.888], [-2.518, 2.67, -1.888], [1.259, 1.78, -1.888], [0.0, 6.231, -1.888], [1.259, 5.341, -1.888], [0.0, 2.67, -1.888], [-1.259, 1.78, -1.888], [2.518, 2.67, -1.888], [0.0, 0.0, -0.629], [-1.259, 4.451, -0.629], [2.518, 3.561, -0.629], [1.259, 0.89, -0.629], [-2.518, 3.561, -0.629], [1.259, 4.451, -0.629], [0.0, 3.561, -0.629], [-1.259, 0.89, -0.629], [1.259, 1.78, 0.629], [0.0, 6.231, 0.629], [-1.259, 1.78, 0.629], [2.518, 2.67, 0.629], [-1.259, 5.341, 0.629], [-2.518, 2.67, 0.629], [1.259, 5.341, 0.629], [0.0, 2.67, 0.629], [2.518, 3.561, 1.888], [1.259, 0.89, 1.888], [0.0, 3.561, 1.888], [-1.259, 0.89, 1.888], [0.0, 0.0, 1.888], [-1.259, 4.451, 1.888], [-2.518, 3.561, 1.888], [1.259, 4.451, 1.888], [-1.259, 1.78, 3.147], [2.518, 2.67, 3.147], [1.259, 5.341, 3.147], [0.0, 2.67, 3.147], [1.259, 1.78, 3.147], [0.0, 6.231, 3.147], [-1.259, 5.341, 3.147], [-2.518, 2.67, 3.147], [-1.266, 0.898, 4.388], [1.257, 0.896, 4.396], [1.26, 4.457, 4.398], [-1.255, 4.455, 4.395], [-0.004, 0.009, 4.418], [-2.523, 3.568, 4.414], [0.004, 3.571, 4.42], [2.519, 3.562, 4.415], [-1.264, 1.788, 5.612], [1.257, 1.787, 5.631], [1.249, 5.341, 5.639], [-1.251, 5.337, 5.64], [-0.004, 6.223, 5.71], [-2.524, 2.652, 5.69], [-0.001, 2.659, 5.702], [2.519, 2.648, 5.7], [3.758, 4.451, 6.799], [1.272, 0.89, 6.831], [1.247, 4.45, 6.863], [-1.246, 4.445, 6.864], [2.511, 3.618, 6.939], [-2.52, 3.627, 6.93], [0.002, 3.617, 6.984], [-0.001, 0.088, 6.993], [-1.352, 1.772, 7.836], [1.223, 5.311, 7.899], [-1.21, 5.304, 7.894], [1.316, 1.735, 7.916], [-0.063, 0.01, 8.464], [2.529, 3.459, 8.521], [0.004, 3.391, 8.583], [-2.515, 3.464, 8.577], [2.374, 5.168, 9.073], [-0.096, 1.734, 9.004], [-2.337, 5.268, 9.059], [-3.975, 3.578, 10.119], [0.256, 4.78, 10.207], [-1.387, 1.456, 10.979], [-2.115, 5.092, 11.314], [1.905, 3.595, 11.587], [-2.956, 2.985, 11.923], [4.587, 3.033, 11.59], [-0.517, 3.375, 11.67], [1.908, 1.489, 13.505], [2.102, 4.994, 14.121], [-0.711, 1.436, 13.259], [-0.741, 5.036, 13.508], [-4.385, 3.191, 13.747], [0.627, 3.287, 13.709], [-0.615, 3.137, 15.764], [4.43, 3.312, 15.764], [-3.238, 3.31, 15.836], [1.776, 3.14, 15.846], [-2.005, 1.438, 16.228], [-1.862, 5.012, 15.425], [1.963, 1.466, 18.412], [1.891, 4.979, 18.212], [-0.757, 1.465, 18.133], [-0.874, 4.991, 17.501], [-4.446, 3.21, 17.838], [0.554, 3.242, 17.893]]}, "structure_relaxed_in_r2scan": {"lattice_angstrom": [[5.035, 3.561, 0.0], [-5.035, 3.561, 0.0], [-2.278, -1.737, 34.415]], "species": ["Si", "Si", "Si", "Si", "Ni", "Ni", "Ni", "Si", "Si", "Si", "O", "O", "O", "O", "O", "O", "O", "O", "C", "C", "C", "C", "C", "C", "C", "C", "C", "C", "C", "C", "C", "C", "C", "C", "C", "C", "C", "C", "C", "C", "C", "C", "C", "C", "C", "C", "C", "C", "C", "C", "C", "C", "C", "C", "C", "C", "C", "C", "C", "C", "C", "C", "C", "C", "C", "C", "C", "C", "C", "C", "C", "C", "C", "C", "C", "C", "C", "C", "C", "C", "C", "C", "C", "C", "C", "C", "C", "C", "C", "C", "C", "C", "C", "C", "C", "C", "C", "C", "C", "C", "C", "C", "C", "C", "C", "C", "C", "C", "C", "C", "C", "C", "C", "C", "C", "C", "C", "C", "C", "C", "C", "C", "C", "C", "C", "C", "C", "C", "C", "C", "O", "O", "O", "O", "O", "O", "O", "O", "Si", "Si", "Si", "Ni", "Ni", "Ni", "Ni", "Si", "Si", "Si", "Si", "Si", "Si", "Si", "Si", "Ni", "Ni", "Si", "Si", "Si", "Si", "Ni", "Ni", "Si", "Si", "Si", "Si", "Ni", "Ni"], "cartesian_positions_angstrom": [[1.781, 1.5, -14.311], [-0.897, 5.128, -14.11], [1.78, 5.355, -14.174], [-0.936, 1.76, -14.008], [0.546, 3.436, -13.954], [-4.649, 3.468, -13.531], [-2.147, 6.97, -13.393], [1.089, 3.465, -11.56], [-3.676, 3.483, -11.504], [3.791, 3.502, -11.433], [1.257, 1.689, -11.024], [1.227, 5.257, -11.021], [-1.248, 5.385, -10.963], [-1.249, 1.564, -10.957], [2.421, 3.537, -10.38], [-2.463, 3.517, -10.436], [-0.059, 3.542, -10.418], [-4.953, 3.532, -10.334], [-1.262, 5.438, -9.523], [-1.258, 1.823, -9.522], [1.245, 1.847, -9.461], [1.277, 5.391, -9.46], [-2.498, 2.673, -9.38], [-0.02, 2.681, -9.385], [2.486, 2.671, -9.323], [0.03, 6.207, -9.303], [-1.258, 4.441, -8.239], [1.258, 4.43, -8.209], [3.782, 4.43, -8.224], [-3.776, 4.434, -8.213], [-2.511, 3.564, -8.161], [2.514, 3.566, -8.131], [-0.007, 3.558, -8.161], [-5.026, 3.555, -8.127], [-1.256, 5.343, -6.94], [1.258, 5.345, -6.93], [-1.259, 1.781, -6.944], [1.259, 1.787, -6.933], [-0.004, 2.674, -6.918], [2.52, 2.67, -6.906], [-2.516, 2.671, -6.92], [0.002, 6.236, -6.897], [1.258, 4.443, -5.669], [-1.258, 4.45, -5.67], [3.777, 4.446, -5.672], [1.264, 0.887, -5.669], [-0.004, 3.554, -5.661], [-2.513, 3.556, -5.664], [2.518, 3.555, -5.659], [0.004, -0.001, -5.651], [-2.516, 2.67, -4.405], [-1.257, 1.779, -4.411], [1.259, 5.341, -4.41], [-1.258, 5.344, -4.406], [0.002, 2.671, -4.403], [1.261, 1.781, -4.408], [0.001, 6.233, -4.401], [2.518, 2.673, -4.402], [-2.518, 3.561, -3.147], [1.259, 4.451, -3.147], [0.0, 0.0, -3.147], [-1.259, 4.451, -3.147], [0.0, 3.561, -3.147], [-1.259, 0.89, -3.147], [2.518, 3.561, -3.147], [1.259, 0.89, -3.147], [-1.259, 5.341, -1.888], [-2.518, 2.67, -1.888], [1.259, 1.78, -1.888], [0.0, 6.231, -1.888], [1.259, 5.341, -1.888], [0.0, 2.67, -1.888], [-1.259, 1.78, -1.888], [2.518, 2.67, -1.888], [0.0, 0.0, -0.629], [-1.259, 4.451, -0.629], [2.518, 3.561, -0.629], [1.259, 0.89, -0.629], [-2.518, 3.561, -0.629], [1.259, 4.451, -0.629], [0.0, 3.561, -0.629], [-1.259, 0.89, -0.629], [1.259, 1.78, 0.629], [0.0, 6.231, 0.629], [-1.259, 1.78, 0.629], [2.518, 2.67, 0.629], [-1.259, 5.341, 0.629], [-2.518, 2.67, 0.629], [1.259, 5.341, 0.629], [0.0, 2.67, 0.629], [2.518, 3.561, 1.888], [1.259, 0.89, 1.888], [0.0, 3.561, 1.888], [-1.259, 0.89, 1.888], [0.0, 0.0, 1.888], [-1.259, 4.451, 1.888], [-2.518, 3.561, 1.888], [1.259, 4.451, 1.888], [-1.259, 1.78, 3.147], [2.518, 2.67, 3.147], [1.259, 5.341, 3.147], [0.0, 2.67, 3.147], [1.259, 1.78, 3.147], [0.0, 6.231, 3.147], [-1.259, 5.341, 3.147], [-2.518, 2.67, 3.147], [-1.253, 0.89, 4.383], [1.262, 0.894, 4.388], [1.256, 4.454, 4.398], [-1.255, 4.456, 4.4], [0.006, 0.0, 4.426], [-2.516, 3.568, 4.415], [-0.0, 3.563, 4.424], [2.52, 3.569, 4.415], [-1.262, 1.78, 5.609], [1.263, 1.784, 5.615], [1.254, 5.34, 5.64], [-1.256, 5.341, 5.645], [-0.001, 6.213, 5.72], [-2.516, 2.653, 5.692], [-0.001, 2.653, 5.704], [2.518, 2.654, 5.694], [3.748, 4.436, 6.791], [1.286, 0.888, 6.805], [1.241, 4.455, 6.862], [-1.25, 4.466, 6.873], [2.504, 3.618, 6.948], [-2.509, 3.625, 6.942], [-0.007, 3.613, 7.002], [-0.0, 0.096, 7.003], [-1.352, 1.754, 7.828], [1.205, 5.326, 7.888], [-1.213, 5.328, 7.907], [1.355, 1.759, 7.849], [-0.002, 0.042, 8.45], [2.529, 3.492, 8.513], [0.014, 3.36, 8.441], [-2.526, 3.485, 8.513], [2.388, 5.31, 8.993], [-0.013, 1.726, 8.923], [-2.374, 5.303, 9.042], [-3.958, 5.248, 10.851], [1.049, 5.254, 10.843], [-1.447, 1.706, 11.008], [-1.584, 5.26, 11.473], [2.197, 3.558, 11.783], [-2.834, 3.399, 11.808], [4.833, 3.453, 11.615], [-0.201, 3.497, 11.646], [2.26, 1.694, 13.688], [2.214, 5.246, 14.317], [-0.628, 1.687, 13.387], [-0.397, 5.254, 13.604], [-4.161, 3.503, 13.825], [0.872, 3.437, 13.811], [-0.371, 3.353, 16.004], [4.679, 3.591, 15.986], [-3.014, 3.604, 15.975], [2.006, 3.336, 15.99], [-1.842, 1.685, 16.378], [-1.538, 5.256, 15.605], [2.222, 1.716, 18.623], [2.123, 5.227, 18.414], [-0.534, 1.676, 18.258], [-0.611, 5.251, 17.703], [-4.205, 3.455, 18.089], [0.784, 3.479, 18.156]]}}], "notes_on_the_results": {"notes": ["the relaxation of cell 1 stopped before it had settled, so those values aren't a fully relaxed interface's"]}, "run_times": ["structure search with the learned potential PET-MAD, 5 runs (167 to 253 atoms): 971 to 2,017 s each on 16 vCPUs (AMD EPYC, Intel Xeon).", "r²SCAN relaxation in our DFT code (167 atoms): 573 s on 16 vCPUs (AMD EPYC).", "r²SCAN single point in our DFT code (167 atoms): 510 s on 16 vCPUs (AMD EPYC)."]}